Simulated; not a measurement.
{"formula": "Ba3VO5", "space_group": "P4/ncc", "property": "effective masses", "method": {"name": "r²SCAN+U without spin–orbit coupling or phonons, as the bare bands' conductivity masses, averaged over each edge's carriers at 300 K", "program": "The DFT code and BoltzTraP2 26.3.1"}, "notes": ["A carrier's mass is the harmonic mean over directions.", "The distance to the next band is the least at one k-point, among the states within 0.1 eV of the edge.", "The moments are held in their order, which a real crystal may have lost at 300 K. Another order, even of nearly the same energy, can halve or double a heavy mass.", "Values are capped at 50 mₑ. A heavier mass is only rough, and the interpolation's noise can make it far too light.", "These masses can depend strongly on the U, and with the same U two codes differed by a quarter in one of our tests. Real carriers in such a crystal may hop as small polarons, which are left out.", "The remaining notes are on the crystal's structure and ground state.", "r²SCAN+U can choose the wrong magnetic order, or give one to a crystal that really has none.", "A U can give moments to a compound with one d electron that really has none, as it does the metal SrVO₃, and VO₂, whose ions really pair."], "caution": "Some of these results are doubtful; see the notes after them.", "structure": {"origin_choice": 2, "cell": {"a": 7.287, "c": 11.93}, "sites": [["Ba", "4c", 0.25, 0.25, -0.0037], ["Ba", "8f", 0.0685, 0.9315, 0.25], ["V", "4b", 0.75, 0.25, 0], ["O", "4c", 0.25, 0.25, 0.2778], ["O", "16g", 0.0992, 0.6327, 0.4056]], "relaxed_in": "r²SCAN+U (U = 1 eV on V)", "starting_structure": "a guess, made by putting other elements into another crystal's structure, and relaxing or resizing it with learned potentials"}, "values": {"electron_mass_mₑ": 4.3, "electron_masses_by_direction_mₑ": {"in the ab plane": 3.8, "along c": 6.3}, "electron_density_of_states_mass_mₑ": 3.0, "effective_density_of_conduction_states_at_300_K_per_cm3": 1.3e+20, "conduction_bottom_at": "Z", "distance_to_the_next_conduction_band_of_its_spin_eV": 0.0, "hole_mass_mₑ": "over 50", "hole_masses_by_direction_mₑ": {"in the ab plane": "over 50", "along c": "over 50"}, "hole_density_of_states_mass_mₑ": 26, "effective_density_of_valence_states_at_300_K_per_cm3": 3.4e+21, "valence_top_at": "Z", "distance_to_the_next_valence_band_of_its_spin_eV": 0.0}, "ground_state": {"method": "r²SCAN+U", "program": "dft", "energy_above_hull_meV_per_atom": 0, "magnetic_order": "antiferromagnetic", "kind_of_order_is_decided_in_this_method": false}, "notes_on_the_results": {"notes": ["Holes, whose edge lies at Z: 110 mₑ in the ab plane and 410 along c, with a harmonic mean of 150. Their density-of-states mass, with all bands and valleys, is 26.4 mₑ. At the edge's own wavevector, the next band of its spin lies 0.05 eV lower. Among the states within 0.1 eV of the edge, that vertical distance falls to zero.", "The gap of these bands, 1.02 eV, is well under HSE06's, 2.53, but HSE06 can overstate the gaps of such compounds, so either may be the nearer.", "The remaining notes are on the crystal's structure and ground state.", "The magnetic order is undecided, since the lowest states are too close to rank with confidence.", "The gap depends on the order: in r²SCAN+U and on the same k-points, another state, with a net moment of 0.5 μB per formula unit, has a gap that is 0.08 eV narrower."], "on_the_method": {"known_error": "We have no test on magnets or on bands as narrow as its electrons' and holes', whose masses depend strongly on the functional and the U, and whose real carriers often hop as small polarons."}}, "run_times": {"this_property": ["r²SCAN+U single point with band energies, 4 runs (36 atoms, 64 k-points, spin-polarised): from 38 s (bands at 20 k-points) to 4.4 min (bands at 320 k-points) on 16 vCPUs (AMD EPYC), summing to 10 min.", "BoltzTraP2, band interpolation and Boltzmann transport (36 atoms, 10 bands, 109 irreducible k-points): 3 s on 4 vCPUs (AMD EPYC).", "Together these used 2.8 vCPU-hours."]}}